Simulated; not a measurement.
{"formula": "MnRhPtGa", "space_group": "I-4m2", "property": "magnetocrystalline anisotropy and orbital moments", "method": {"name": "r²SCAN with spin–orbit coupling, in the projected form, by second variation, summed by tetrahedra", "program": "dft", "known_error": "On 20 ferromagnetic metals in our tests, given their measured structures and orders, it had the measured easy direction for 16 and the anisotropy constant within a factor of two for 10, but another order can reverse its sign. r²SCAN has no unique form for spins that can tilt. On 60 random magnets with small cells, in the DFT code but with smearing, older PAW data and coarser k-meshes, the spin–orbit part in its multicollinear form, which we trust less, differed from the projected form's by a median of 21%, and had the other sign for 6. In the projected form, second variation came within 10% of self-consistent runs for 56 of the 58 of those that had both."}, "notes": ["With so heavy an element, second variation can be a third off a self-consistent result.", "The remaining notes are on the crystal's structure and ground state.", "r²SCAN can give a metal moments that are too large, or that the real one lacks, and can choose the wrong order."], "caution": "The crystal's structure or ground state is in some doubt; see the notes after the results.", "structure": {"cell": {"a": 4.074, "c": 6.816}, "sites": [["Mn", "2a", 0, 0, 0], ["Rh", "2c", 0, 0.5, 0.25], ["Pt", "2d", 0, 0.5, 0.75], ["Ga", "2b", 0, 0, 0.5]], "relaxed_in": "r²SCAN", "starting_structure": "a calculated one from the Open Quantum Materials Database"}, "values": {"anisotropy_constant_MJ_per_m3": 3.21, "anisotropy_energy_meV_per_magnetic_atom": 1.1, "easy_axis": "c", "direction_is_clear_of_the_k_point_error": true, "orbital_moments_μB": {"spins along c": {"Mn": 0.032}, "spins along a": {"Mn": 0.026}}}, "ground_state": {"method": "r²SCAN", "program": "dft", "energy_above_hull_meV_per_atom": 32, "magnetic_order": "antiferromagnetic"}, "notes_on_the_results": {"notes": ["In the calculated order, spins are parallel out to 4.07 Å, and opposed in all of the Mn–Mn pairs at 4.46 Å and in none at 5.76 Å. The real crystal's pattern can be another.", "Spin–orbit coupling is added to the collinear state by second variation. In r²SCAN the spin moments within atomic spheres are Mn ±3.93, Ga ±0.04 μB.", "The easy axis is c. Spins at right angles to it, along a, cost 1.13 meV per magnetic atom more, so K = 3.21 MJ/m³, to within about 0.07 from the k-points and how they are summed.", "In meV per magnetic atom, the energy along a less that along c is made of +1.17 from spin–orbit coupling in second variation with smearing, +0.03 from removing the smearing and −0.06 from the dipolar fields between the atoms (without a sample's shape). Half the change in each element's spin–orbit energy is Mn −0.24, Rh +0.33, Pt +1.06, Ga +0.04. That splits what two elements cause together equally between them, and would add up to the first part if second order were exact.", "Orbital moments are means over a site's atoms, projected on orthogonalised (Löwdin) atomic orbitals, in second variation, and positive where parallel to the atom's spin.", "The dipolar part is summed over the spin density of the run without spin–orbit coupling. It leaves out each atom's field on itself, taking an atom to be all the points that lie nearest to it.", "In its projected form, r²SCAN sees the spin density only along the direction that is being tested, so a tilt of the spins away from that direction has no exchange field.", "The finest k-mesh has 11,664 points. The directions' energies are summed on it by tetrahedra, which have no smearing but converge more slowly with the k-mesh. The density, the spin and orbital moments and the elements' shares have a Gaussian smearing of 0.1 eV. The PAW data and the cutoff, of 627 eV, are the defaults of the DFT code.", "The anisotropy is for 0 K, and includes the dipolar energy. We haven't tested the orbital moments against measurements. The anisotropy belongs to the distorted crystal, and can be quite different in space group F-43m, with which the relaxation began.", "The remaining notes are on the crystal's structure and ground state.", "The crystal's relaxation began in space group F-43m with 4 atoms in the primitive cell, and didn't keep that symmetry.", "Against the structure on which the magnetic orders were first compared, the lowest one's relaxation strains the crystal by up to 11.1%."]}, "run_times": {"this_property": ["r²SCAN single point (8 atoms, 432 k-points, spin-polarised): 51 s on 4 vCPUs (Intel Xeon).", "NumPy and SciPy, dipolar sum over the spin density: 6 s on 4 vCPUs (Intel Xeon).", "r²SCAN single point with force-theorem magnetic anisotropy, continued from the converged state, 2 runs (8 atoms, 432 k-points, spin-polarised): 7.8 min (3,456-point k-mesh for the non-self-consistent bands) and 14 min (11,664-point k-mesh for the non-self-consistent bands) on 4 vCPUs (Intel Xeon).", "Together these used 90 vCPU-minutes."]}}